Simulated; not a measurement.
{"formula": "CuGaSe2", "space_group": "P3m1", "property": "Seebeck coefficient against doping and temperature", "of": {"carriers": "holes"}, "method": {"name": "Boltzmann equation at a constant relaxation time, on HSE06's bands with spin–orbit coupling, as our own script fitted them to its levels and r²SCAN's", "program": "The DFT code and BoltzTraP2 26.3.1", "known_error": "In our tests on five undoped semimetals at 300 K, it had the wrong sign in two, and missed the measured coefficients by 8 to 79 μV/K, while it gave another, Fe₂VAl, a false gap of about 1 eV. In later tests with the DFT code on ScAs and WSi₂, whose bands overlap by over 1 eV, it had the right signs, and missed their small coefficients by up to 7 μV/K. Our only test on a doped crystal whose bands overlap by over 0.1 eV in r²SCAN was Cu₃SbSe₄, which is really a semiconductor, and there it missed measured coefficients by up to 370 μV/K."}, "notes": ["BoltzTraP2 interpolated the bands from 355 k-points that symmetry leaves distinct, and misses further points near the edges by about 4 meV.", "Each mass is that of one parabolic band with as many holes and the same conductivity or Seebeck coefficient. Those are of the holes alone, and count the undoped crystal's own among them.", "The values without an axis are for grains of all orientations side by side.", "While one sign of carrier conducts, the coefficient depends on how the relaxation time changes with energy, and not on its length. The second set of values has scattering in proportion to the density of states, which in doped crystals missed measurements by more, nearly always falling short, and sometimes had the wrong sign. Among undoped semimetals it had the measured sign in CoSi, NbP, NbAs, TaAs and ScAs, but on r²SCAN's bands not in Fe₂VAl.", "Doping only moves the Fermi level in the static crystal's bands, which is crude at 10²¹ per cm³. Phonon drag and polarons are left out, and whether the crystal can be so doped or so heated isn't calculated.", "The remaining notes are on the crystal's structure and ground state.", "r²SCAN puts Cu's and Ag's filled d levels too high, so such a compound's gap is typically 0.6 to 1.1 eV too narrow, and can close."], "caution": "Some of these results are doubtful; see the notes after them.", "values": {"net_doping_per_cm3": [1e+18, 1e+19, 1e+20, 1e+21], "seebeck_coefficient_microvolt_per_K": {"300 K": [-22, 9, 115, 47], "600 K": [-26, -16, 74, 85], "900 K": [-23, -17, 40, 109]}, "seebeck_coefficient_with_scattering_by_density_of_states_microvolt_per_K": {"300 K": [-86, -67, 19, 33], "600 K": [-148, -146, -103, 62], "900 K": [-134, -135, -131, 57]}, "seebeck_coefficient_by_axis_microvolt_per_K": {"a": {"300 K": [-18, 13, 124, 49], "600 K": [-11, 0, 90, 88], "900 K": [-5, 1, 60, 113]}, "c": {"300 K": [-33, -4, 82, 35], "600 K": [-76, -69, 10, 69], "900 K": [-79, -76, -37, 84]}}, "conductivity_over_relaxation_time_1e18_per_ohm_m_s": {"300 K": [2.7, 2.6, 4.9, 35], "600 K": [6.8, 6.7, 7.2, 35], "900 K": [11, 11, 11, 36]}, "conductivity_over_relaxation_time_by_axis_1e18_per_ohm_m_s": {"a": {"300 K": [3.0, 3.0, 5.8, 45], "600 K": [7.8, 7.7, 8.6, 46], "900 K": [13, 13, 13, 47]}, "c": {"300 K": [1.9, 1.9, 3.2, 14], "600 K": [4.9, 4.8, 4.4, 14], "900 K": [8.2, 8.0, 7.1, 14]}}, "undoped_seebeck_coefficient_microvolt_per_K": {"300 K": -25, "600 K": -27, "900 K": -23}, "undoped_seebeck_coefficient_with_scattering_by_density_of_states_microvolt_per_K": {"300 K": -88, "600 K": -148, "900 K": -134}, "undoped_seebeck_coefficient_by_axis_microvolt_per_K": {"a": {"300 K": -21, "600 K": -12, "900 K": -6}, "c": {"300 K": -36, "600 K": -77, "900 K": -79}}, "undoped_conductivity_over_relaxation_time_1e18_per_ohm_m_s": {"300 K": 2.7, "600 K": 6.8, "900 K": 11}, "undoped_conductivity_over_relaxation_time_by_axis_1e18_per_ohm_m_s": {"a": {"300 K": 3.0, "600 K": 7.8, "900 K": 13}, "c": {"300 K": 1.9, "600 K": 4.9, "900 K": 8.2}}, "undoped_carriers_of_each_sign_per_cm3": {"300 K": 2.1e+19, "600 K": 5.8e+19, "900 K": 9.7e+19}, "fermi_level_below_the_valence_band_top_eV": {"300 K": [0.02, 0.03, 0.08, 0.27], "600 K": [0.0, 0.01, 0.05, 0.26], "900 K": [-0.02, -0.02, 0.02, 0.25]}, "conductivity_mass_in_electron_masses": {"300 K": [0.5, 0.51, 0.61, 0.81], "600 K": [0.68, 0.68, 0.71, 0.8], "900 K": [0.74, 0.74, 0.76, 0.8]}, "seebeck_mass_in_electron_masses": {"300 K": [0.96, 0.98, 1.2, 1.6], "600 K": [1.3, 1.3, 1.3, 1.5], "900 K": [1.4, 1.4, 1.4, 1.4]}, "highest_power_factor_over_relaxation_time_1e10_W_per_m_K2_s": {"300 K": 8.3, "600 K": 26, "900 K": 42}, "doping_at_that_power_factor_per_cm3": {"300 K": 4e+20, "600 K": 8e+20, "900 K": 1e+21}, "seebeck_coefficient_at_that_power_factor_microvolt_per_K": {"300 K": 80, "600 K": 94, "900 K": 109}, "with_a_coefficient_of_at_least_100_microvolt_per_K": {"highest_power_factor_over_relaxation_time_1e10_W_per_m_K2_s": {"300 K": 8.1, "600 K": 26}, "doping_at_that_power_factor_per_cm3": {"300 K": 2e+20, "600 K": 7e+20}, "seebeck_coefficient_at_that_power_factor_microvolt_per_K": {"300 K": 101, "600 K": 101}}, "overlap_of_these_bands_eV": 0.02}, "structure": {"cell": {"a": 3.965, "c": 6.497}, "sites": [["Cu", "1a", 0, 0, 0], ["Ga", "1b", "1/3", "2/3", 0.4552], ["Se", "1a", 0, 0, 0.621], ["Se", "1b", "1/3", "2/3", 0.0953]], "relaxed_in": "r²SCAN", "starting_structure": "a calculated one from the Alexandria database"}, "ground_state": {"method": "r²SCAN", "program": "dft", "energy_above_hull_meV_per_atom": 92, "magnetic_order": "none"}, "notes_on_the_results": {"notes": ["The bands are r²SCAN's, corrected by a fit to HSE06's own levels at 92 k-points. Near the edges the fit misses a point that is left out of it by about 29 meV, on average.", "The bands have an overlap of 0.02 eV, against an overlap of 0.13 eV in r²SCAN with spin–orbit coupling. A narrow gap or an overlap can change much with the method, and these results with it.", "Within 0.3 eV of their top, the valence bands have maxima at a point near k = (0, 0, 0.18) (2 valleys, 0.01 eV lower). Here k is in the reciprocal axes of the conventional cell. Near the valence band's top the fit misses one of HSE06's own levels by 54 meV, so a valley there may be only the fit's, and the holes' masses and coefficients may be well off. Near the conduction band's bottom the fit misses one of HSE06's own levels by 42 meV. Valleys with a barrier of under 15 meV between them count as one.", "If the real crystal has a gap, even HSE06 may leave it too narrow or closed, since the structure was relaxed without one, which can move the bonds that set it.", "The undoped crystal's own electrons and holes change the coefficient by 10 μV/K or more up to 10²⁰ per cm³ at 300 K, up to 10²⁰ at 600 K and up to 10²⁰ at 900 K, and the second set's often at heavier doping and lower temperature too. Those values, of which some even have their sign reversed, hang on the overlap, and on giving electrons and holes the same relaxation time.", "The undoped values hang on the overlap, and the coefficient above all on the assumption that electrons and holes have the same relaxation time.", "The highest power factor is sought among the dopings of 10¹⁷ to 10²¹ per cm³ that give the coefficient the carriers' own sign, and leave the Fermi level within 0.5 eV of the overlap. At 900 K it is still rising at one of those limits. At 300 and 600 K its coefficient is under 100 μV/K in size, so the carriers' own conduction of heat would leave a poor thermoelectric.", "The remaining notes are on the crystal's structure and ground state.", "The crystal lies 92 meV per atom above another structure of this formula, a measured one (COD 1563485) in space group I-42d."]}, "run_times": {"this_property": ["r²SCAN+SOC single point with band energies, 9 runs (4 atoms, 756 k-points): from 6 s (bands at 1 k-point) to 48 s (bands at 165 k-points) on 16 vCPUs, summing to 3.5 min.", "Gaussian-process model of a hybrid's correction to the bands, 5 runs: 2 to 3 s each on 4 vCPUs (Intel Xeon), summing to 12 s.", "HSE06+SOC single point with band energies, 4 runs (4 atoms, 75 k-points, light settings): from 68 s to 3.4 min (both of those: bands at 19 k-points) on 16 vCPUs, summing to 8.7 min.", "BoltzTraP2, band interpolation and Boltzmann transport (4 atoms, 8 bands, 355 irreducible k-points): 19 s on 4 vCPUs (Intel Xeon).", "BoltzTraP2, band interpolation and search for valleys (4 atoms, 8 bands, 355 irreducible k-points): 20 s on 4 vCPUs (Intel Xeon).", "Together these used 3.3 vCPU-hours."]}}